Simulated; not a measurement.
{"formula": "CsTl2IF2", "space_group": "P2_1/m", "property": "refractive index and optical absorption", "method": {"name": "r²SCAN+rVV10 by independent particles, moved to HSE06's gap, without excitons, local fields, phonons or spin–orbit coupling", "program": "dft", "known_error": "In our tests on 54 crystals with direct gaps over 1.2 eV, it missed the refractive index measured below the gap by 3% on average, while Abbe numbers were about a quarter too high, and absorption near the edge was often only half the measured."}, "notes": ["If p, d or f levels of Tl and I form a band edge, spin–orbit coupling mixes them, which can brighten a weak or forbidden transition, though not one that parity forbids, and can shrink the spread between polarisations.", "The onsets share the error of HSE06's gap. In our tests on ten halides of Tl or Pb, HSE06 without spin–orbit coupling missed the measured gap by 0.3 eV on average, either way.", "In our tests on five halides of Tl or Pb, HSE06's gap with the coupling was 0.4 to 1.0 eV narrower than the measured one.", "Coordinates of k are in the reciprocal axes of the conventional cell.", "The remaining notes are on the crystal's structure and ground state.", "Without spin–orbit coupling, the gap in r²SCAN+rVV10 of a halide of Tl or Pb is typically about 10% too narrow.", "With spin–orbit coupling a gap in r²SCAN+rVV10 is usually too narrow, so it needn't be nearer the real one than the gap without."], "caution": "Some of these results are doubtful; see the notes after them.", "structure": {"cell": {"a": 7.294, "b": 6.602, "c": 7.65, "beta": 100.42}, "sites": [["Cs", "2e", 0.158, 0.25, 0.4616], ["Tl", "2e", 0.0948, 0.25, 0.9686], ["Tl", "2e", 0.6003, 0.25, 0.1743], ["I", "2e", 0.6633, 0.25, 0.7292], ["F", "4f", 0.1447, 0.5153, 0.7611]], "relaxed_in": "r²SCAN+rVV10", "starting_structure": "a calculated one from the Alexandria database"}, "values": {"refractive_index_at_long_wavelengths": 2.01, "electronic_permittivity": 4.04, "refractive_index_at_589_nm": 2.1, "refractive_index_at_589_nm_by_polarisation": {"along b": 2.04, "at 37° from a": 2.08, "at 47° from c": 2.18}, "birefringence_at_long_wavelengths": 0.105, "birefringence_at_589_nm": 0.137, "abbe_number": 15, "onset_of_direct_absorption_at_1_per_μm_eV": 3.98, "onset_above_band_gap_eV": 0.14, "onset_of_direct_absorption_at_10_per_μm_eV": 4.13, "direct_absorption_at_589_nm_per_μm": 0, "efficiency_of_an_ideal_solar_cell_0.5_μm_thick_by_direct_absorption_percent": 0.0}, "ground_state": {"method": "r²SCAN+rVV10", "program": "dft", "energy_above_hull_meV_per_atom": 16, "magnetic_order": "none"}, "notes_on_the_results": {"notes": ["Every transition is moved up by 0.46 eV, which makes the least direct gap 3.96 eV, as in HSE06. The band gap in HSE06 is 3.84 eV, and without phonons nothing is absorbed between the two.", "The transition across r²SCAN+rVV10's least direct gap, at a point near k = (0.25, 0.3, −0.45), is weak: its Kane energy 2|p|²/m is 0.46 eV, as a mean over polarisations. The first transition at that point whose mean Kane energy is 1 eV or more lies 0.19 eV higher.", "Some polarisation reaches 1 per μm at 3.96 eV, and at 4.10 eV all of them do, a spread of 0.14 eV. The first polarisation lies along c and the last along b, 90° apart.", "Up to 11 eV, the mean ε₂, smoothed by 0.1 eV, has a peak of 6.9 at 5.1 eV.", "Spin–orbit coupling, which is left out, narrows the least direct gap by 0.32 eV, and may move the onsets by as much."]}, "run_times": {"this_property": ["HSE06 single point with band energies (12 atoms, 18 k-points, bands at 9 k-points): 19 s on 16 vCPUs (AMD EPYC).", "r²SCAN+rVV10 single point with independent-particle optics (12 atoms, 48 k-points, 12-point k-mesh for the optics, 130 bands, k·p interpolation between the k-points): 88 s on 4 vCPUs (Intel Xeon).", "r²SCAN+rVV10 single point with independent-particle optics (12 atoms, 48 k-points, 1 k-point for the optics, 31 empty bands): 53 s on 4 vCPUs (Intel Xeon).", "Together these used 14 vCPU-minutes."]}}